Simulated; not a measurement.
{"step": "NHN* → NH* + N*", "face": "Ni(111)", "about": "Part of a network of reactions for the thermal atomic layer deposition of Ni on itself. The slab was cut from the crystal at rev-vdW-DF2's lattice (a = 3.497 Å), and is 6.1 Å thick, with its lowest 50% of atoms held. It's a magnet in rev-vdW-DF2, with up to 0.7 μB on an atom, and the learned potentials that proposed its structures take no spin. In rev-vdW-DF2's tests of this slab with Cl, CO and an adatom, a finer k-mesh than the energies' moved an energy of adsorption by up to 0.01 eV (0.8%), a wider cell (where the site was the same) by 0.007 eV (0.4%), and more held layers by 0.01 eV (0.6%), where the percentages are of those energies' mean size. r²SCAN+rVV10 makes the clean slab a stronger magnet than rev-vdW-DF2 does (0.81 μB an atom against 0.65), and can stand apart on it: counted from CH₄ and H₂, it puts a C atom 0.48 eV higher, against at most 0.13 on the pure metals without spin.", "method": "Plane-wave PAW DFT in our DFT code. rev-vdW-DF2 made the structures and vibrations, from starts that learned potentials proposed, and r²SCAN+rVV10, optB88-vdW and RPBE are single points on those structures. optB88-vdW is close kin to rev-vdW-DF2, so their agreement shows little, and RPBE has no dispersion, so it binds large fragments too weakly. A star marks what is adsorbed. Each fragment is alone in its cell on a clean face, where a film that grows is crowded and rough. Energies are electronic, with no zero-point energy unless they say so. The slab is Ni64, with its lowest 32 atoms held, in a cell of 0.85 nm² by 22.5 Å, with a dipole correction. Its k-mesh is 2×2 shifted for structures and 3×3 shifted for energies, which are extrapolated from a Gaussian smearing of 0.2 eV. Each energy had a search for lower electronic states. rev-vdW-DF2's also tested for a magnet, and the other methods have spin only where it found one. Wavenumbers are with the slab held still, so by the reduced mass the stretch of a bond to one of its atoms is too low, by up to about half where that atom is much the lighter. Reactants and products are each at their lowest found, and apart, from runs that aren't among those timed here. Atoms count as bonded within 1.22 times the sum of their covalent radii plus 0.1 Å, and hollows of different stacking aren't told apart.", "search": "The learned potential PET-MAD began 18 scans and 40 guesses with the bonds half made, and refined the lowest, which it also tried at 24 other places. Another learned potential climbed from 32 copies of the lowest tops. DFT tried 3 of the lowest paths, and a lower one may exist. Moves between sites and conformers are taken to be faster than the step. One calculator jumped between all these structures, which is the likely cause of any warning on its trajectory's energy.", "known_errors": ["Against 15 barriers of small molecules on Ru, Rh, Ir and NiAl, derived from measurements (three are those of functionals that match molecular beams, one of them RPBE), the mean absolute error was 0.41 eV (46% of the mean size) in rev-vdW-DF2, 0.50 (55%) in r²SCAN+rVV10, 0.35 (39%) in optB88-vdW and 0.16 (18%) in RPBE. On average rev-vdW-DF2 put the 7 from the gas 0.56 eV (77%) too low, the 5 splittings on the surface 0.29 eV (31%) too low and the 3 recombinations 0.28 eV (22%) too high. In rev-vdW-DF2, 29 differences between them of over 0.2 eV (0.87 on average) were 58% off, and 86% had the right sign. So rev-vdW-DF2 missed our pass mark (0.2 eV and 25%, with differences under 50% off and 85% right in sign). RPBE met it. Trends between faces are barely tested. No measured case had a halogen, a precursor or a large ligand, or was on Mo or a silicide.", "A random 162 steps were searched again on PET-MAD alone, about three times as hard and from another seed. In rev-vdW-DF2 its top was over 0.1 eV lower (about 14% of a typical barrier) in 24, and that much higher in 11. Only 10 of the lower ones were converged saddles that lead to the products, and those were at most 0.5 eV lower.", "As a test of the program alone, VASP made r²SCAN+rVV10 single points on the same structures for 1099 steps of smaller fragments without spin. Its barriers differed from our DFT code's by a mean 0.004 eV (0.6% of their mean size), and by at most 0.03."], "outcome": "The top is a saddle that was converged on DFT's forces, with a negative curvature along its mode. DFT relaxations from its two sides gave the structures before and after it. Those could stop at 0.05 eV/Å, so either may be a shelf and no true minimum.", "top_above_the_reactants_eV": {"rev-vdW-DF2": 0.63, "r²SCAN+rVV10": 0.51, "optB88-vdW": 0.66, "RPBE": 0.89, "range": "0.38 eV, 57% of their mean size (0.15 eV without RPBE)"}, "reaction_energy_eV": {"rev-vdW-DF2": -1.38, "r²SCAN+rVV10": -1.53, "optB88-vdW": -1.36, "RPBE": -1.13, "range": "0.40 eV, 30% of their mean size (0.17 eV without RPBE)", "signs": "agree"}, "rates": {"about": "By transition-state theory, at kT/h over the highest in free energy of the top and the two sides, with no tunnelling, diffusion or count of equivalent paths. Where two fragments meet, a constant is per site, and is to be multiplied by both coverages. The adsorbate's atoms vibrate harmonically on a rigid slab, with imaginary modes and those under 50 cm⁻¹ raised to that, which understates the entropy of what is loosely bound.", "°C": [200, 300, 400], "forward": {"rev-vdW-DF2_zero_point_change_to_the_top_eV": -0.02, "rev-vdW-DF2_prefactor_over_the_top_at_300_°C_per_s": "9.7e+11", "log10_rate_constant_per_s": {"rev-vdW-DF2": [5.5, 6.6, 7.4], "r²SCAN+rVV10": [6.8, 7.7, 8.3], "optB88-vdW": [5.1, 6.3, 7.2], "RPBE": [2.7, 4.3, 5.4], "range": [4.1, 3.4, 2.9], "range_without_RPBE": [1.7, 1.4, 1.1]}}, "backward": {"rev-vdW-DF2_zero_point_change_to_the_top_eV": -0.04, "rev-vdW-DF2_prefactor_over_the_top_at_300_°C_per_s": "1.6e+13", "log10_rate_constant_per_s": {"rev-vdW-DF2": [-7.8, -4.1, -1.5], "r²SCAN+rVV10": [-8.1, -4.3, -1.7], "optB88-vdW": [-8.0, -4.2, -1.6], "RPBE": [-7.9, -4.2, -1.5], "range": [0.3, 0.2, 0.2], "range_without_RPBE": [0.3, 0.2, 0.2]}}}, "in_rev-vdW-DF2": {"apart": {"NHN*": "N to 3 Ni", "NH*": "N to 3 Ni", "N*": "N to 3 Ni"}, "along_the_path": {"before": {"eV_against_the_top_on_the_structures_mesh": -0.55, "parting_N1–N2_Å": 1.34, "bonded": "N to 3 Ni; N to 2 Ni"}, "top": {"eV_against_the_top_on_the_structures_mesh": 0.0, "parting_N1–N2_Å": 1.74, "bonded": "N to 3 Ni; N to 2 Ni"}, "after": {"eV_against_the_top_on_the_structures_mesh": -1.77, "parting_N1–N2_Å": 2.84, "bonded": "N to 3 Ni (×2)"}}, "at_the_top": {"bonds_to_the_slab_Å": {"N1–Ni(s)": [1.78, 1.87, 1.92], "N2–Ni(s)": [1.83, 1.86]}, "own_bonds_Å": {"N1–N2": 1.74, "N2–H3": 1.03}, "bader_charge_e": -1.02, "bader_charges_e": {"N1": -0.64, "N2": -0.79, "H3": 0.41}, "work_function_eV": {"clean": 5.33, "with_it": 5.01}, "d_band_centre_of_the_bonded_atoms_when_clean_eV": -1.46, "moment_of_the_cell_μB": {"clean": 41.45, "with_it": 39.72}, "largest_move_of_a_slab_atom_Å": 0.18, "wavenumbers_cm-1": "562i 206 408 425 513 526 630 903 3381", "structure_Å": "N1 0.00 0.00 1.16; N2 -0.80 1.54 1.32; H3 -1.02 1.56 2.32; Ni(s) -1.41 0.38 0.00; Ni(s) -0.01 -1.63 0.16; Ni(s) 1.29 0.48 0.04; Ni(s) 0.04 2.62 0.11"}}, "run_times": ["a search for a fragment's poses with the learned potential PET-MAD (67 atoms): 125 s on 16 vCPUs (AMD EPYC).", "a search for a step's saddles with the learned potential PET-MAD (67 atoms): 595 s on 16 vCPUs (Intel Xeon).", "rev-vdW-DF2 search for a saddle and its ends in our DFT code, with the learned potential PET-MAD choosing the steps (67 atoms): 1,059 s on 16 vCPUs (AMD EPYC).", "rev-vdW-DF2 relaxation of a slab in our DFT code (64 atoms): 78 s on 16 vCPUs (AMD EPYC).", "rev-vdW-DF2 single point on a slab in our DFT code, with a search for lower electronic states, 3 runs (64 to 67 atoms): 145 to 196 s each on 16 vCPUs (AMD EPYC, Intel Xeon).", "r²SCAN+rVV10 single point on a slab in our DFT code, with a search for lower electronic states, 2 runs (64 to 67 atoms): 482 to 550 s each on 16 vCPUs (AMD EPYC, Intel Xeon).", "optB88-vdW single point on a slab in our DFT code, with a search for lower electronic states, 2 runs (64 to 67 atoms): 158 to 179 s each on 16 vCPUs (AMD EPYC).", "RPBE single point on a slab in our DFT code, with a search for lower electronic states, 2 runs (64 to 67 atoms): 316 to 434 s each on 16 vCPUs (Intel Xeon).", "searches for saddles and their ends with a learned potential, and not DFT (67 atoms): 10 s on one shared H100.", "rev-vdW-DF2 force constants of an adsorbate by finite differences in our DFT code (67 atoms): 458 s on 16 vCPUs (AMD EPYC)."]}